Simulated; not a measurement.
{"formula": "ZnSe", "space_group": "F-43m", "property": "a dopant's or impurity's charge states, levels and formation energy", "of": {"defect": "Si on Se's site"}, "series": ["Guests on Se's site in ZnSe (F-43m)", "Si on Se's site in different crystals"], "results": {"r²SCAN": {"method": {"name": "r²SCAN supercell at one k-point, searched from several starting structures in PBEsol, corrected for its size, and set against HSE06's band edges, with the energies of the states that are stable or nearly so from a larger supercell of 128 atoms", "program": "VASP 6.6.1 for the supercells and the alignment of the band edges, and our DFT code for the host's permittivities, gap in HSE06 and competing phases, with our own scripts for the search, the relaxations and the size correction", "known_error": "As it's run here, against 16 measured levels of s and p elements on a site (12 in Si or Ge), this method was 0.09 eV off on average, or 7% of the gap (34% at worst), where guessing mid-gap is 31% off. That passed our mark. It gave no value for 2 more. The tests of the method as it's run here weren't blind: the calculation, and our rules for which values count, were refined after results on those cases had been seen, though nothing was fitted to them. Localised holes have come out as much as 0.8 eV too deep, which for Zn in Ga₂O₃ was 108% of the measured depth. Formation energies were checked only for 8 interstitial 3d metals in Si, and were 0.43 eV (16%) from measured ones on average, and mostly too low.", "formation_energies": "They are VASP's, all raised by 0.02 eV, which is our DFT code's difference from it on single points at a charge of −2, each with its own elements. That is because VASP's PAW files here are lighter."}, "values": {"host_band_gap_in_HSE06_eV": 2.42, "stable_charges": [4, 2, 1, 0, -1, -2], "further_charges_may_be_stable": true, "transition_levels": [{"charges": "+4/+2", "above_valence_band_eV": 0.2, "below_conduction_band_eV": 2.22}, {"charges": "+2/+1", "above_valence_band_eV": 0.34, "below_conduction_band_eV": 2.08}, {"charges": "+1/0", "above_valence_band_eV": 0.49, "below_conduction_band_eV": 1.93}, {"charges": "0/-1", "above_valence_band_eV": null, "below_conduction_band_eV": null}, {"charges": "-1/-2", "rests_on": "the carrier's orbital in the distorted cell without it, which avoids self-interaction", "above_valence_band_eV": 1.94, "below_conduction_band_eV": 0.48, "kind": "hole localised at the defect"}], "formation_energy_with_fermi_level_at_valence_band_top_eV": {"+4": 1.37, "+3": 1.59, "+2": 1.78, "+1": 2.12, "0": 2.61, "-1": 3.79, "-2": 5.73}, "formation_energy_with_fermi_level_in_mid_gap_eV": 2.58, "growth_for_these_energies": {"favours_the_defect": "most", "chemical_potentials_from_elements_at_0_K_eV": {"Si": 0.0, "Se": -1.7}, "in_equilibrium_with": ["elemental Si", "elemental Zn"]}, "unpaired_electrons": {"+4": 0, "+2": 0, "+1": null, "0": null, "-1": 1, "-2": 0}, "capture_of_a_carrier": {"charge_before": 1, "captures": "electron", "zero_phonon_line_eV": 1.93, "relaxation_energy_eV": 0.72, "mean_phonon_energy_meV": 16, "huang_rhys_factor": 45.2, "classical_barrier_to_nonradiative_capture_eV": 0.51, "emission_peak_if_radiative_eV": 1.21, "emission_width_at_300_K_eV": 0.46}}, "bader_charges": {"method": "Bader's partition of r²SCAN's density in our DFT code, on VASP's structures and spins, in units of e. They are usually much smaller than formal charges.", "by_the_cell's_charge": {"+4": {"guest": 0.9, "atom_that_it_replaces": -0.84, "nearest_neighbours": [{"element": "Zn", "count": 1, "mean_charge": 0.82, "in_the_perfect_crystal": 0.84}, {"element": "Se", "count": 3, "mean_charge": -0.86, "in_the_perfect_crystal": -0.84}]}, "+2": {"guest": 0.43, "atom_that_it_replaces": -0.84, "nearest_neighbours": [{"element": "Zn", "count": 2, "mean_charge": 0.64, "in_the_perfect_crystal": 0.84}, {"element": "Se", "count": 1, "mean_charge": -0.9, "in_the_perfect_crystal": -0.84}]}, "+1": {"guest": -0.03, "atom_that_it_replaces": -0.84, "nearest_neighbours": [{"element": "Zn", "count": 3, "mean_charge": 0.65, "in_the_perfect_crystal": 0.84}]}, "0": {"guest": -0.21, "atom_that_it_replaces": -0.84, "nearest_neighbours": [{"element": "Zn", "count": 4, "mean_charge": 0.64, "in_the_perfect_crystal": 0.84}]}, "−2": {"guest": -0.2, "atom_that_it_replaces": -0.84, "nearest_neighbours": [{"element": "Zn", "count": 4, "mean_charge": 0.47, "in_the_perfect_crystal": 0.84}]}}}, "second_code": {"method": "Our DFT code repeated the stable states in r²SCAN as single points on VASP's structures and spins, with its own PAW files and its own energies of the elements. It then searched each for a lower electronic state, with the spin free and the atoms held. The structures, the band edges, any change in a larger supercell and any hydrogen-like estimate are taken from the first calculation, so those aren't checked. For a localised carrier only the closed shell at its structure was repeated, since its energy is taken from that.", "levels_above_valence_band": {"(+4/+2)": {"VASP_eV": 0.2, "dft_eV": 0.23, "difference_as_percent_of_the_gap": 1.0}, "(+2/+1)": {"VASP_eV": 0.34, "dft_eV": 0.37, "difference_as_percent_of_the_gap": 0.9}, "(+1/0)": {"VASP_eV": 0.49, "dft_eV": 0.51, "difference_as_percent_of_the_gap": 0.5}, "(−1/−2)": {"VASP_eV": 1.94, "dft_eV": 1.93, "difference_as_percent_of_the_gap": -0.5}}, "formation_energy_from_the_elements_in_mid_gap": {"VASP_eV": 4.27, "dft_eV": 4.28, "difference_as_percent": 0.4}, "search_by_charge": {"+4": "It found no state more than 0.05 eV lower.", "+2": "It found no state more than 0.05 eV lower.", "+1": "It found no state more than 0.05 eV lower.", "0": "It found no state more than 0.05 eV lower.", "−2": "It found no state more than 0.05 eV lower."}}, "g0w0": {"method": "Our DFT code ran G₀W₀ from r²SCAN, without spin–orbit coupling, on the host's own cell, with a k-mesh of 4×4×4, and on the defect's closed shells, with the supercell's 54 sites and one k-point. A closed shell's quasiparticle gives the level with the atoms held, and our own code corrects that for the cell's size, taking its charge as a point. VASP's energy of the relaxation that follows is added where an electron leaves, and subtracted where one arrives. A level that takes several electrons at once is the mean of its steps. These levels weren't converged in the cell's size or checked against measurements, and a d or f level can depend strongly on the functional from which G₀W₀ starts.", "host's_gap_eV": 2.77, "levels": {"(+4/+2)": {"r²SCAN's_level_as_percent_of_HSE06's_gap": 8, "G₀W₀'s_level_above_its_valence_band_eV": 0.32, "as_percent_of_its_gap": 11, "steps": [{"from_charge": 4, "to_charge": 3, "G₀W₀'s_level_with_the_atoms_held_eV": 1.03, "r²SCAN's_relaxation_energy_eV": 0.56, "change_in_a_larger_supercell_eV": -0.03}, {"from_charge": 2, "to_charge": 3, "G₀W₀'s_level_with_the_atoms_held_eV": -0.54, "r²SCAN's_relaxation_energy_eV": 0.57, "change_in_a_larger_supercell_eV": 0.17}]}, "(+2/+1)": {"r²SCAN's_level_as_percent_of_HSE06's_gap": 14, "G₀W₀'s_level_above_its_valence_band_eV": 0.64, "as_percent_of_its_gap": 23, "steps": [{"from_charge": 2, "to_charge": 1, "G₀W₀'s_level_with_the_atoms_held_eV": 1.37, "r²SCAN's_relaxation_energy_eV": 0.79, "change_in_a_larger_supercell_eV": 0.06}]}}}}, "HSE06": {"method": {"name": "HSE06 supercell at one k-point, with the atoms relaxed from where r²SCAN left them after a search in PBEsol, and also from where the other hybrid did, and corrected for its size, with r²SCAN's changes of energy in a larger supercell of 128 atoms", "program": "Our DFT code, after the semilocal runs in VASP 6.6.1, with our own scripts for the search, the relaxations and the size correction", "known_error": "As it's run here, against 18 measured levels of s and p elements on a site (13 in Si or Ge), this method was 0.08 eV off on average, or 9% of the gap (36% at worst), and mostly too high, where guessing mid-gap is 32% off. That passed our mark. The tests of the method as it's run here weren't blind: the calculation, and our rules for which values count, were refined after results on those cases had been seen, though nothing was fitted to them. It usually binds a localised hole less deeply than the study in r²SCAN does."}, "values": {"host_band_gap_eV": 2.42, "stable_charges": [4, 2, 0, -1, -2], "further_charges_may_be_stable": true, "transition_levels": [{"charges": "+4/+2", "above_valence_band_eV": 0.34, "below_conduction_band_eV": 2.08}, {"charges": "+2/0", "above_valence_band_eV": 0.55, "below_conduction_band_eV": 1.87}, {"charges": "0/-1", "above_valence_band_eV": 1.3, "below_conduction_band_eV": 1.12}, {"charges": "-1/-2", "above_valence_band_eV": 1.92, "below_conduction_band_eV": 0.5}], "capture_of_a_carrier": {"charge_before": -1, "captures": "hole", "zero_phonon_line_eV": 1.3, "relaxation_energy_eV": 0.41, "mean_phonon_energy_meV": 21, "huang_rhys_factor": 19.6, "classical_barrier_to_nonradiative_capture_eV": 0.49, "emission_peak_if_radiative_eV": 0.89, "emission_width_at_300_K_eV": 0.35}}}, "DD-RSH-CAM": {"method": {"name": "DD-RSH-CAM supercell at one k-point, with the atoms relaxed from where r²SCAN left them after a search in PBEsol, and corrected for its size, with r²SCAN's changes of energy in a larger supercell of 128 atoms", "program": "Our DFT code, after the semilocal runs in VASP 6.6.1, with our own scripts for the search, the relaxations and the size correction", "known_error": "As it's run here, against 16 measured levels of s and p elements on a site (13 in Si or Ge), this method was 0.10 eV off on average, or 10% of the gap (42% at worst), and mostly too high, where guessing mid-gap is 31% off. That passed our mark. It gave no value for 2 more. The tests of the method as it's run here weren't blind: the calculation, and our rules for which values count, were refined after results on those cases had been seen, though nothing was fitted to them. Localised holes have come out over 1 eV too deep, which for Li in MgO is over 150% of the measured depth."}, "values": {"host_band_gap_eV": 3.08, "stable_charges": [4, 3, 2, 0, -1, -2], "further_charges_may_be_stable": true, "transition_levels": [{"charges": "+4/+3", "above_valence_band_eV": 0.7, "below_conduction_band_eV": 2.39}, {"charges": "+3/+2", "above_valence_band_eV": 0.71, "below_conduction_band_eV": 2.37}, {"charges": "+2/0", "above_valence_band_eV": 0.85, "below_conduction_band_eV": 2.23}, {"charges": "0/-1", "above_valence_band_eV": 1.69, "below_conduction_band_eV": 1.39}, {"charges": "-1/-2", "above_valence_band_eV": 2.35, "below_conduction_band_eV": 0.73}]}}}, "formation_energy_from_the_elements_in_mid_gap": {"about": "The guest comes from its element at 0 K, and any atom that it replaces returns to its own, so no compound limits their chemical potentials. The Fermi level is in the middle of HSE06's gap, and each method has its own lowest charge there. The elements have r²SCAN's structures and magnetic orders in each method, but for weak moments and moves worth under 0.05 eV, and any change that r²SCAN found in a larger supercell is added in each. Unless it's noted otherwise, the r²SCAN and rev-vdW-DF2 values are VASP's, shifted by our DFT code's difference from it on single points in r²SCAN. The HSE06 value comes from the same code and supercells as its levels, with no dispersion forces. The rev-vdW-DF2 value comes from single points in VASP on r²SCAN's structures and spins, at each charge within 0.5 eV of the lowest in r²SCAN. HSE06's and rev-vdW-DF2's formation energies haven't been checked against measurements. The charge in mid-gap is −1 in r²SCAN, 0 in HSE06.", "r²SCAN": {"program": "VASP, shifted towards our DFT code", "charge": -1, "energy_eV": 4.28}, "HSE06": {"program": "our DFT code", "charge": 0, "energy_eV": 4.55, "by_charge_with_fermi_level_at_valence_band_top_eV": {"+4": 2.76, "+2": 3.44, "0": 4.55, "−1": 5.84, "−2": 7.76}}, "rev-vdW-DF2": {"no_value": "In r²SCAN the state in mid-gap has a localised carrier that this functional isn't expected to hold, so it wasn't run."}, "agreement": {"on_the_sign": "they agree", "spread_eV": 0.27, "spread_as_percent_of_the_mean_size": 6}}, "explaining_quantities": {"about": "These are for the first supercell, and the charges that came out stable, except those whose energy is only an estimate. Each functional relaxes from the last one's structure, and stops once it's predicted to gain under 8 meV more (16 in r²SCAN, after its first step), so distances may be a few hundredths of an Å off its own minimum, or still the last one's. One k-point can split bonds that should be equal, by as much as 6% for a soft centre in a narrow gap, and so a splitting of that size doesn't show a real distortion. A guest's move off its site may be false too. Orbitals are Kohn–Sham ones at the supercell's one k-point, which misses the band edges, and count from that functional's own valence-band top with no correction for the cell's charge, so they aren't transition levels. The nearest atoms needn't all be bonded.", "host_band_edges_on_r²SCAN's_structure_with_the_mean_potentials_aligned": {"r²SCAN": {"valence_band_top_eV": 0.0, "conduction_band_bottom_eV": 1.86}, "HSE06": {"valence_band_top_eV": -0.34, "conduction_band_bottom_eV": 2.08}}, "host_static_permittivity_in_r²SCAN_principal_values": [9.5, 9.5, 9.5], "r²SCAN": {"moments_and_shares": "within VASP's atomic spheres", "nearest_atoms_of_the_replaced_atom_Å": {"Zn": [2.45, 2.45, 2.46, 2.46]}, "by_charge": {"+4": {"nearest_atoms_Å": {"Se": [2.45, 2.48, 2.5], "Zn": [2.91]}, "guest_off_its_site_Å": 2.07, "largest_move_of_a_host_atom_Å": 0.58, "the_cell's_moment_μB": 0, "highest_filled_orbital": {"eV": -0.19, "percent_on_the_guest": 0}, "lowest_empty_orbital": {"eV": 1.41, "percent_on_the_guest": 27}}, "+2": {"nearest_atoms_Å": {"Zn": [2.34, 2.36, 3.04], "Se": [2.41]}, "guest_off_its_site_Å": 1.11, "largest_move_of_a_host_atom_Å": 0.74, "the_cell's_moment_μB": 0, "highest_filled_orbital": {"eV": 0.0, "percent_on_the_guest": 22}, "lowest_empty_orbital": {"eV": 1.11, "percent_on_the_guest": 40}}, "+1": {"is_settled": false, "nearest_atoms_Å": {"Zn": [2.35, 2.38, 2.56, 3.3]}, "guest_off_its_site_Å": 0.36, "largest_move_of_a_host_atom_Å": 0.49, "the_cell's_moment_μB": 1, "moment_on_the_guest_μB": 0.19, "highest_filled_orbital": {"eV": 0.03, "percent_on_the_guest": 18}, "lowest_empty_orbital": {"eV": 0.77, "percent_on_the_guest": 27}}, "0": {"is_settled": false, "no_atom_moved_in_this_functional": true, "nearest_atoms_Å": {"Zn": [2.34, 2.38, 2.48, 2.49]}, "guest_off_its_site_Å": 0.05, "largest_move_of_a_host_atom_Å": 0.14, "the_cell's_moment_μB": 2, "moment_on_the_guest_μB": 0.35, "highest_filled_orbital": {"eV": 0.21, "percent_on_the_guest": 15}, "lowest_empty_orbital": {"eV": 0.91, "percent_on_the_guest": 25}}, "-1": {"nearest_atoms_Å": {"Zn": [2.3, 2.31, 2.38, 2.39]}, "guest_off_its_site_Å": 0.06, "largest_move_of_a_host_atom_Å": 0.18, "percent_of_the_trapped_carrier_on_the_guest": 25}, "-2": {"no_atom_moved_in_this_functional": true, "nearest_atoms_Å": {"Zn": [2.27, 2.28, 2.28, 2.28]}, "guest_off_its_site_Å": 0.05, "largest_move_of_a_host_atom_Å": 0.2, "the_cell's_moment_μB": 0, "highest_filled_orbital": {"eV": 1.12, "percent_on_the_guest": 22}, "lowest_empty_orbital": {"eV": 3.04, "percent_on_the_guest": 1}}}}, "HSE06": {"moments_and_shares": "Hirshfeld's and Voronoi's, in our DFT code", "nearest_atoms_of_the_replaced_atom_Å": {"Zn": [2.45, 2.45, 2.46, 2.46]}, "by_charge": {"+4": {"nearest_atoms_Å": {"Se": [2.43, 2.45, 2.48], "Zn": [2.93]}, "guest_off_its_site_Å": 2.09, "largest_move_of_a_host_atom_Å": 0.56, "the_cell's_moment_μB": 0, "highest_filled_orbital": {"eV": -0.24, "percent_on_the_guest": 0}, "lowest_empty_orbital": {"eV": 2.0, "percent_on_the_guest": 23}}, "+2": {"nearest_atoms_Å": {"Zn": [2.37, 2.38, 3.09], "Se": [2.38]}, "guest_off_its_site_Å": 1.17, "largest_move_of_a_host_atom_Å": 0.75, "the_cell's_moment_μB": 0, "highest_filled_orbital": {"eV": 0.17, "percent_on_the_guest": 30}, "lowest_empty_orbital": {"eV": 1.84, "percent_on_the_guest": 48}}, "0": {"nearest_atoms_Å": {"Zn": [2.37, 2.4, 2.54, 2.54]}, "guest_off_its_site_Å": 0.08, "largest_move_of_a_host_atom_Å": 0.15, "the_cell's_moment_μB": 2, "moment_on_the_guest_μB": 0.83, "highest_filled_orbital": {"eV": 0.26, "percent_on_the_guest": 26}, "lowest_empty_orbital": {"eV": 1.59, "percent_on_the_guest": 36}}, "-1": {"nearest_atoms_Å": {"Zn": [2.31, 2.31, 2.41, 2.41]}, "guest_off_its_site_Å": 0.09, "largest_move_of_a_host_atom_Å": 0.2, "the_cell's_moment_μB": 1, "moment_on_the_guest_μB": 0.39, "highest_filled_orbital": {"eV": 0.73, "percent_on_the_guest": 32}, "lowest_empty_orbital": {"eV": 2.0, "percent_on_the_guest": 35}}, "-2": {"nearest_atoms_Å": {"Zn": [2.29, 2.29, 2.29, 2.29]}, "guest_off_its_site_Å": 0.04, "largest_move_of_a_host_atom_Å": 0.19, "the_cell's_moment_μB": 0, "highest_filled_orbital": {"eV": 1.22, "percent_on_the_guest": 31}, "lowest_empty_orbital": {"eV": 3.67, "percent_on_the_guest": 1}}}}, "DD-RSH-CAM": {"moments_and_shares": "Hirshfeld's and Voronoi's, in our DFT code", "nearest_atoms_of_the_replaced_atom_Å": {"Zn": [2.45, 2.45, 2.46, 2.46]}, "by_charge": {"+4": {"nearest_atoms_Å": {"Se": [2.41, 2.43, 2.46], "Zn": [2.92]}, "guest_off_its_site_Å": 2.1, "largest_move_of_a_host_atom_Å": 0.54, "the_cell's_moment_μB": 0, "highest_filled_orbital": {"eV": -0.25, "percent_on_the_guest": 0}, "lowest_empty_orbital": {"eV": 2.48, "percent_on_the_guest": 22}}, "+3": {"nearest_atoms_Å": {"Se": [2.35, 2.44], "Zn": [2.55, 2.62]}, "guest_off_its_site_Å": 1.69, "largest_move_of_a_host_atom_Å": 0.63, "the_cell's_moment_μB": 1, "moment_on_the_guest_μB": 0.42, "highest_filled_orbital": {"eV": 0.43, "percent_on_the_guest": 37}, "lowest_empty_orbital": {"eV": 2.1, "percent_on_the_guest": 36}}, "+2": {"nearest_atoms_Å": {"Se": [2.38], "Zn": [2.4, 2.42, 3.09]}, "guest_off_its_site_Å": 1.18, "largest_move_of_a_host_atom_Å": 0.8, "the_cell's_moment_μB": 0, "highest_filled_orbital": {"eV": 0.34, "percent_on_the_guest": 33}, "lowest_empty_orbital": {"eV": 2.28, "percent_on_the_guest": 48}}, "0": {"nearest_atoms_Å": {"Zn": [2.39, 2.43, 2.56, 2.56]}, "guest_off_its_site_Å": 0.09, "largest_move_of_a_host_atom_Å": 0.15, "the_cell's_moment_μB": 2, "moment_on_the_guest_μB": 0.89, "highest_filled_orbital": {"eV": 0.47, "percent_on_the_guest": 36}, "lowest_empty_orbital": {"eV": 2.18, "percent_on_the_guest": 39}}, "-1": {"nearest_atoms_Å": {"Zn": [2.33, 2.33, 2.42, 2.43]}, "guest_off_its_site_Å": 0.1, "largest_move_of_a_host_atom_Å": 0.2, "the_cell's_moment_μB": 1, "moment_on_the_guest_μB": 0.42, "highest_filled_orbital": {"eV": 0.95, "percent_on_the_guest": 35}, "lowest_empty_orbital": {"eV": 2.61, "percent_on_the_guest": 37}}, "-2": {"nearest_atoms_Å": {"Zn": [2.3, 2.3, 2.3, 2.3]}, "guest_off_its_site_Å": 0.05, "largest_move_of_a_host_atom_Å": 0.18, "the_cell's_moment_μB": 0, "highest_filled_orbital": {"eV": 1.46, "percent_on_the_guest": 34}, "lowest_empty_orbital": {"eV": 4.32, "percent_on_the_guest": 1}}}}}, "structure": {"host": {"relaxed_in": "r²SCAN", "relaxed_by": "our DFT code", "cell": {"a": 5.667}, "sites": [["Zn", "4a", 0, 0, 0], ["Se", "4c", 0.25, 0.25, 0.25]], "starting_structure": "a measured one from the Crystallography Open Database"}, "defect_in_r²SCAN": {"supercell_vectors_Å": [[-8.5, 0.0, 8.5], [0.0, 8.5, 8.5], [-8.5, 8.5, 0.0]], "the_16_nearest_atoms_from_the_guest_by_charge_Å": {"+4": [["Se", -1.58, 1.51, 1.11], ["Se", -1.62, -1.07, -1.53], ["Se", 1.03, 1.62, -1.6], ["Zn", 2.85, 0.46, -0.41], ["Zn", -0.56, -2.99, -0.44], ["Zn", -0.56, 0.49, 3.09], ["Zn", -0.29, 0.25, -3.27], ["Zn", -0.29, 3.29, -0.2], ["Zn", -3.35, 0.23, -0.17], ["Se", 3.94, -1.25, -1.59], ["Se", 3.94, 1.63, 1.3], ["Se", 1.18, -4.04, -1.59], ["Se", 1.2, 1.63, 4.11], ["Se", -1.73, -4.04, 1.3], ["Se", -1.73, -1.26, 4.11], ["Zn", 2.53, -2.6, -3.06]], "+2": [["Zn", -2.08, -0.63, -0.88], ["Zn", 0.92, -0.76, 2.03], ["Se", 1.73, 0.41, -1.62], ["Zn", 1.05, 2.67, -0.99], ["Se", -0.62, -2.34, -2.11], ["Se", 2.3, -2.42, 0.75], ["Zn", 0.67, -0.86, -3.57], ["Zn", 3.67, -0.9, -0.57], ["Zn", 0.85, -3.75, -0.72], ["Zn", -2.25, 2.28, 2.36], ["Se", -3.38, -2.08, 0.66], ["Se", -0.59, -2.11, 3.45], ["Se", 2.26, 0.6, 3.5], ["Se", -3.52, 0.64, -2.28], ["Se", -0.71, 3.56, -2.24], ["Se", 2.29, 3.57, 0.78]], "+1, not settled": [["Zn", 1.26, -1.09, 1.65], ["Zn", -1.68, -1.06, -1.31], ["Zn", 1.25, 1.79, -1.33], ["Zn", -1.9, 1.95, 1.86], ["Se", 2.63, -2.59, 0.19], ["Se", 2.6, 0.2, -2.62], ["Se", -0.22, -2.58, -2.65], ["Se", -0.17, -2.59, 3.01], ["Se", -3.03, -2.58, 0.14], ["Se", 2.64, 3.07, 0.19], ["Se", 2.7, 0.24, 3.06], ["Se", -0.24, 3.07, -2.7], ["Se", -3.09, 0.25, -2.73], ["Se", -3.03, 0.18, 3.01], ["Se", -0.15, 3.06, 3.03], ["Se", -3.05, 3.05, 0.11]], "0, not settled": [["Zn", 1.39, -1.24, 1.41], ["Zn", -1.43, -1.23, -1.45], ["Zn", 1.39, 1.45, -1.46], ["Zn", -1.45, 1.46, 1.4], ["Se", 2.81, -2.77, 0.01], ["Se", 0.01, -2.78, 2.82], ["Se", -2.84, -2.77, -0.04], ["Se", -0.04, -2.77, -2.84], ["Se", 2.81, 2.86, -0.02], ["Se", 2.82, 0.02, -2.85], ["Se", -2.85, 0.02, 2.82], ["Se", -0.01, 2.86, 2.81], ["Se", -2.85, 2.87, -0.02], ["Se", 2.86, 0.05, 2.86], ["Se", -0.03, 2.87, -2.86], ["Se", -2.89, 0.06, -2.89]], "-1": [["Zn", 1.33, -1.31, 1.35], ["Zn", -1.33, -1.31, -1.36], ["Zn", -1.28, 1.53, 1.3], ["Zn", 1.29, 1.53, -1.3], ["Se", -2.79, 0.1, 2.79], ["Se", 2.79, 0.1, -2.79], ["Se", 2.84, -2.79, 0.01], ["Se", -2.84, -2.79, -0.01], ["Se", 0.01, -2.79, 2.84], ["Se", 0.0, -2.79, -2.85], ["Se", 2.83, 0.02, 2.83], ["Se", -2.83, 0.02, -2.84], ["Se", -2.84, 2.92, -0.01], ["Se", 2.84, 2.92, 0.01], ["Se", -0.01, 2.92, -2.85], ["Se", 0.02, 2.92, 2.85]], "-2": [["Zn", 1.34, 1.27, -1.33], ["Zn", -1.34, 1.27, 1.34], ["Zn", 1.29, -1.36, 1.3], ["Zn", -1.3, -1.36, -1.29], ["Se", 0.03, 2.79, -2.83], ["Se", -2.84, 2.79, 0.04], ["Se", 2.84, 2.79, -0.02], ["Se", -0.03, 2.79, 2.84], ["Se", -2.82, -0.08, -2.82], ["Se", 2.82, -0.08, 2.82], ["Se", 2.85, -0.05, -2.85], ["Se", -2.85, -0.04, 2.86], ["Se", -0.01, -2.88, -2.83], ["Se", 2.83, -2.88, 0.01], ["Se", 0.01, -2.88, 2.84], ["Se", -2.84, -2.89, 0.0]]}}}, "notes": {"on all the methods": ["Charges from +4 to −2 were calculated, in a supercell of 54 atoms whose images lie 12.0 Å apart. There, at one mean-value k-point, away from Γ, VASP relaxed 107 defect structures with PBEsol, and then, with r²SCAN, the best at each charge that the defect held. A relaxation stops, often at its first step in the second functional, once it is predicted to gain under 4 meV more in the first or 8 meV in the second (16 after its first step), and that gain is counted. One that runs out of steps may have up to 50 meV left. The size correction (after Kumagai and Oba) uses a static permittivity of 9.5. Of the structures in PBEsol, 60 began from random distortions, at charges of +4, +3, +2, +1, 0, −1 and −2, and one of these came to no usable end. Where PBEsol left other forms near the best there, the lowest few were relaxed in r²SCAN too. Last, ten in PBEsol began from the best structure of a nearby charge. That stage, with its finds carried to nearby charges, lowered the first supercell's own state by 0.09 eV at +2. Since the first supercell's size can decide between close structures, six more of them, at charges of +3, +2 and +1, were relaxed in r²SCAN in a larger one too. So was one that came of relaxing a winner's structure at a nearby charge in the first supercell, at a charge of +2. For the charge +1 such a structure lies 0.11 eV (4% of HSE06's gap) below the earlier choice there, and about level with it in the first supercell. It takes that one's place in both cells. A structure that was replaced didn't go on to the hybrids, in which it could be the lower.", "No charge more positive than +4 was calculated, though it may reach one, so a level may be missing, and the formation energy too high.", "Only the nearest neighbours are listed, so longer bonds may be left out.", "Every value leaves out spin–orbit coupling, which in r²SCAN narrows the host's gap by 0.12 eV (7%).", "The host was relaxed with its symmetry kept. On a coarser k-mesh that both codes took, VASP's gap with the supercell's PAW files differs from our DFT code's in HSE06 by −0.020 eV (−0.8%), and in DD-RSH-CAM by −0.033 eV (−1.1%).", "DD-RSH-CAM's share of exact exchange comes from the electronic permittivity in r²SCAN, and wasn't made self-consistent. Fitted to the screening in the random-phase approximation on r²SCAN's bands, its inverse range is 1.23 Å⁻¹.", "The search can still miss a lower structure. In 91 settled defects of a random sample, twelve further random starting structures at each charge that they held lowered the least energy at some Fermi level by over 0.1 eV in 11, in r²SCAN's first supercell. The median of those falls was 0.4 eV (17% of the gap), and the largest 1.9 eV. Counting unstable charges too, 27 of 424 states fell by over 0.1 eV. This record's values include no such further random structures.", "At a charge of +2, the stage with random starts replaced the search's earlier state, for a gain of under 0.5 eV. That earlier state may not have gone on to any larger supercell or hybrid, where it could be the lower. ", "To scale any error here, 0.1 eV is 4.1% of this crystal's gap in HSE06. The tests and other runs of ours that the methods' notes cite mostly used earlier builds of the programs."], "on r²SCAN": ["Aligned by the mean electrostatic potential, HSE06's valence-band top lies 0.34 eV below r²SCAN's, and its conduction-band bottom 0.22 eV above r²SCAN's, whose gap is 1.86 eV with the supercell's settings. Unless it is said below, a deep level stays put while those edges move, so its depth changes by that edge's shift.", "With r²SCAN, VASP also relaxed the states that are stable or nearly so in a larger supercell, of 128 atoms whose images lie 16.0 Å apart, and corrected them likewise. That changed their energies by −0.03 eV at +4, −0.07 eV at +3, +0.10 eV at +2, +0.16 eV at +1, +0.10 eV at 0, +0.08 eV at −1, +0.11 eV at −1 with the hole trapped and −0.05 eV at −2. The results include those changes, while the structures and the relaxation that follows a capture are the first cell's. Any other charge takes the change of the nearest one that was repeated without a trapped carrier, or of that one's earlier structure where the larger cell chose another. Counting from the valence-band top, and with the structures that the larger cell chose, the first cell alone gave (+4/+2) at 0.14 eV; (+2/+1) at 0.29 eV; (+1/0) at 0.55 eV; (0/−1) unsettled at 1.16 eV; (−1/−2) at 2.10 eV. A still larger cell might move (−1/−2) and the formation energy by up to as much again, either way.", "The level (+4/+2) takes more than one electron at once, but there the charge +3 lies 0.02 eV higher, so near that a negative U isn't shown. The level (0/−1) isn't settled, since if the localised hole comes out too deep, it comes out too near the valence band. The crossing (0/−2) doesn't depend on that, and lies 1.56 eV above the valence-band top. At the level (−1/−2) the hole is localised on and around one Si (one with 4 Zn neighbours). Its energy is taken from the orbital that it empties, in the distorted cell with that orbital filled, since r²SCAN would spread it out, and moves with the valence-band top from r²SCAN to HSE06.", "At a charge of −2, it has 4 Zn at 2.28 Å, where Se had 4 Zn at 2.45 Å. At a charge of 0, with two unpaired electrons and 32% of the atoms' spin on one Si, it has 4 Zn at 2.34 to 2.49 Å, where Se had 4 Zn at 2.45 Å. At a charge of +1, with one unpaired electron and 34% of the atoms' spin on one Si, it has 3 Zn at 2.35 to 2.56 Å, where Se had 4 Zn at 2.45 Å (of which 1 Zn is now 3.30 Å away), and lies 0.4 Å off the site. At a charge of +2, it has 2 Zn at 2.35 Å and 1 Se at 2.41 Å, where Se had 4 Zn at 2.45 Å (of which 2 Zn are now 3.04 to 3.98 Å away), and lies 1.1 Å off the site, and one Zn atom has moved 0.7 Å away from the defect's site. At a charge of +4, it has 3 Se at 2.45 to 2.50 Å and 1 Zn at 2.91 Å, where Se had 4 Zn at 2.45 Å (of which 3 Zn are now 3.07 to 5.05 Å away), and lies 2.1 Å off the site. At a charge of −1 the defect has the localised hole. 25% of its orbital is on one Si, with 31% in all on two Zn and 20% in all on two Se nearby. The Si's 4 bonds to Zn, of 2.28 Å, lengthen by between 0.02 and 0.12 Å.", "At a charge of +1 the defect can capture an electron from the conduction-band bottom, which frees 1.93 eV. The atoms then move, by 4.9 amu^½ Å in mass-weighted distance, and give 0.72 eV to phonons, so the emission peaks at 1.21 eV. Of that relaxation, 0.09 eV is the correction for the cell's size, mostly for the ions' polarisation beyond it. The motion and its forces are only those within the cell. By the forces that set off that motion, the phonons' mean energy is 16 meV, and so the Huang–Rhys factor is 45. That makes the band 0.25 eV wide at half its height in the cold, and 0.46 eV at 300 K. The two states' parabolas cross 0.51 eV up, which is the classical barrier to capture without light. Any error in HSE06's gap passes into these energies. Stiff modes rule the phonons' mean energy, so the Huang–Rhys factor is a lower bound. In our tests of an earlier version of this method in GaN, emission peaks were 0.15 to 0.9 eV too low, or 4 to 26% of its gap.", "The spin isn't settled, since in the first supercell, with three unpaired electrons the charge of +1 lies only about 0.12 eV higher than with one; and with no unpaired electrons the charge of 0 lies only about 0.14 eV higher than with two. That near the valence-band top, and at so high a charge, (+4/+2) may not lie in the gap at all, given the error of the correction for the cell's size.", "These numbers aren't settled, and are only for information. Counted from the valence-band top, the runs put the level (0/−1) at 1.18 eV.", "The size correction reaches 2.4 eV in the first supercell, so the energy at a charge of +4 is less sure. The level (+4/+2) lies inside r²SCAN's own valence band, and would leave the gap if it moved with that edge to HSE06's. In GaN, two holes that spread as far over their neighbours as this one still came out about 0.2 eV too deep, or 6% of its gap, in the larger supercell. The charge +1 is stable by only 0.07 eV, which is within this method's error, so it may not be stable at all. HSE06 often makes so wide a gap too narrow, by a few tenths of an eV or, in the widest, by over 2 eV, so levels may lie further from one edge or both than is given, and one just inside the true gap may be missed. The edges' error also passes into the formation energies of charged states, and of those with a shallow or localised carrier.", "The chemical potentials rest on energies at 0 K in r²SCAN, by our DFT code, of the elements, the host and any competing phases, each relaxed within its symmetry and searched for lower magnetic states in small cells. Those phases were picked from lists of known and predicted crystals by earlier calculations and learned potentials' estimates, so one may have been missed. Unmeasured cells that seem to be only the host with a little of the guest weren't counted.", "At a charge of +4 it has moved so far that it is really an interstitial beside a vacancy."], "on HSE06": ["Our DFT code then relaxed the perfect cell and twelve of the defect's structures in HSE06, on the same lattice. The perfect cell's atoms hardly moved. The valence-band top is the perfect cell's highest level, moved by HSE06's step from its k-point to the true top, and the gap of 2.4 eV is HSE06's by our DFT code.", "At each structure's end our DFT code searched for a lower electronic state, with the net spin free. The atoms were held in that search, so it can miss a state that is lower only once they have moved. For the states that count it found none more than 0.03 eV lower.", "At a charge of +1 the defect was also relaxed from the structure and spin that it has in DD-RSH-CAM, which gave no clearly lower state that it holds tightly.", "With r²SCAN, VASP also relaxed the states that are stable or nearly so in a larger supercell, of 128 atoms whose images lie 16.0 Å apart, and corrected them likewise. That changed their energies by −0.03 eV at +4, −0.07 eV at +3, +0.10 eV at +2, +0.16 eV at +1, +0.10 eV at 0, +0.11 eV at −1 and −0.05 eV at −2. HSE06 wasn't run in that cell, and its energies at those charges are given the same changes. A still larger cell might move a level by up to as much again, either way. Any other charge takes the change of the nearest one that was repeated without a trapped carrier, or of that one's earlier structure where the larger cell chose another. Where its own hole is spread and not trapped, that state takes the change of the one without it.", "As the Fermi level rises through the gap, the defect's charge goes from +4 to +2, then 0, then −1, then −2. (+4/+2) lies 0.34 eV above the valence-band top and 2.08 eV below the conduction-band bottom. It takes more than one electron at once, but there the charge +3 lies 0.04 eV higher, so near that a negative U isn't shown. (+2/0) lies 0.55 eV above the valence-band top and 1.87 eV below the conduction-band bottom. It takes more than one electron at once, but there the charge +1 lies 0.02 eV higher, so near that a negative U isn't shown. (0/−1) lies 1.30 eV above the valence-band top and 1.12 eV below the conduction-band bottom. (−1/−2) lies 1.92 eV above the valence-band top and 0.50 eV below the conduction-band bottom.", "Counting from the valence-band top, the study from r²SCAN's energies, in the same gap, has (+4/+2) at 0.20 eV; (+2/+1) at 0.34 eV; (+1/0) at 0.49 eV; (0/−1) unsettled at 1.18 eV; (−1/−2) at 1.94 eV. That study's energy at a charge of −1 isn't plain r²SCAN's, whose self-interaction tends to spread a carrier. The trapped hole's energy is taken from its orbital, as calculated in the same structure without that carrier.", "At a charge of −2, it has 4 Zn at 2.29 Å, where Se had 4 Zn at 2.45 Å. At a charge of −1, with one unpaired electron and 39% of the atoms' spin on one Si, it has 4 Zn at 2.31 to 2.41 Å, where Se had 4 Zn at 2.45 Å. At a charge of 0, with two unpaired electrons and 42% of the atoms' spin on one Si, it has 4 Zn at 2.37 to 2.54 Å, where Se had 4 Zn at 2.45 Å. At a charge of +2, it has 2 Zn at 2.38 Å and 1 Se at 2.38 Å, where Se had 4 Zn at 2.45 Å (of which 2 Zn are now 3.09 to 4.04 Å away), and lies 1.2 Å off the site, and one Zn atom has moved 0.8 Å away from the defect's site. At a charge of +4, it has 3 Se at 2.43 to 2.48 Å and 1 Zn at 2.93 Å, where Se had 4 Zn at 2.45 Å (of which 3 Zn are now 3.09 to 5.04 Å away), and lies 2.1 Å off the site.", "The defect's own relaxation in HSE06 gained 0.01 eV at +4, 0.01 eV at +3, 0.02 eV at +2, 0.03 eV at +1, 0.02 eV at 0, 0.01 eV at −1 and 0.00 eV at −2. With self-interaction taken out, the study in r²SCAN traps a hole 1.94 eV from the valence-band top, at a charge of −1. Methods can differ by half an eV or more on such a carrier, even on one structure.", "At a charge of −1 the defect can capture a hole from the valence-band top, which frees 1.30 eV. The atoms then move, by 4.2 amu^½ Å in mass-weighted distance, and give 0.41 eV to phonons, so the emission peaks at 0.89 eV. Of that relaxation, 0.09 eV is the correction for the cell's size, mostly for the ions' polarisation beyond it. The motion and its forces are only those within the cell. By the forces that set off that motion, the phonons' mean energy is 21 meV, and so the Huang–Rhys factor is 20. That makes the band 0.22 eV wide at half its height in the cold, and 0.35 eV at 300 K. The two states' parabolas cross 0.49 eV up, which is the classical barrier to capture without light. Any error in HSE06's gap passes into these energies. Stiff modes rule the phonons' mean energy, so the Huang–Rhys factor is a lower bound. This hybrid's light, as it's calculated here, wasn't checked against measurement.", "HSE06 often makes so wide a gap too narrow, by a few tenths of an eV or, in the widest, by over 2 eV, so levels may lie further from one edge or both than is given, and one just inside the true gap may be missed.", "At a charge of +4 it has moved so far that it is really an interstitial beside a vacancy."], "on DD-RSH-CAM": ["Our DFT code then relaxed the perfect cell and eleven of the defect's structures in DD-RSH-CAM, on the same lattice. The perfect cell's atoms hardly moved. The valence-band top is the perfect cell's highest level, moved by DD-RSH-CAM's step from its k-point to the true top, and the gap of 3.1 eV is DD-RSH-CAM's by our DFT code. DD-RSH-CAM's share of exact exchange falls from 100% at short range to 16% at long range, which is the inverse of the crystal's electronic permittivity, and is half way between at 0.4 Å.", "At each structure's end our DFT code searched for a lower electronic state, with the net spin free. The atoms were held in that search, so it can miss a state that is lower only once they have moved. For the states that count it found none more than 0.03 eV lower.", "With r²SCAN, VASP also relaxed the states that are stable or nearly so in a larger supercell, of 128 atoms whose images lie 16.0 Å apart, and corrected them likewise. That changed their energies by −0.03 eV at +4, −0.07 eV at +3, +0.10 eV at +2, +0.16 eV at +1, +0.10 eV at 0, +0.11 eV at −1 and −0.05 eV at −2. DD-RSH-CAM wasn't run in that cell, and its energies at those charges are given the same changes. A still larger cell might move a level by up to as much again, either way. Any other charge takes the change of the nearest one that was repeated without a trapped carrier, or of that one's earlier structure where the larger cell chose another. Where its own hole is spread and not trapped, that state takes the change of the one without it.", "As the Fermi level rises through the gap, the defect's charge goes from +4 to +3, then +2, then 0, then −1, then −2. (+4/+3) lies 0.70 eV above the valence-band top and 2.39 eV below the conduction-band bottom. (+3/+2) lies 0.71 eV above the valence-band top and 2.37 eV below the conduction-band bottom. (+2/0) lies 0.85 eV above the valence-band top and 2.23 eV below the conduction-band bottom.", "Counting from the valence-band top, the study from r²SCAN's energies, in HSE06's gap of 2.4 eV, has (+4/+2) at 0.20 eV; (+2/+1) at 0.34 eV; (+1/0) at 0.49 eV; (0/−1) unsettled at 1.18 eV; (−1/−2) at 1.94 eV. That puts (+4/+2) 2.22 eV, (+2/+1) 2.08 eV, (+1/0) 1.93 eV and (−1/−2) 0.48 eV below HSE06's conduction-band bottom. That study's energy at a charge of −1 isn't plain r²SCAN's, whose self-interaction tends to spread a carrier. The trapped hole's energy is taken from its orbital, as calculated in the same structure without that carrier.", "At a charge of −2, it has 4 Zn at 2.30 Å, where Se had 4 Zn at 2.45 Å. At a charge of −1, with one unpaired electron and 42% of the atoms' spin on one Si, it has 4 Zn at 2.33 to 2.43 Å, where Se had 4 Zn at 2.45 Å. At a charge of 0, with two unpaired electrons and 44% of the atoms' spin on one Si, it has 4 Zn at 2.39 to 2.56 Å, where Se had 4 Zn at 2.45 Å. At a charge of +2, it has 1 Se at 2.38 Å and 2 Zn at 2.41 Å, where Se had 4 Zn at 2.45 Å (of which 2 Zn are now 3.09 to 3.99 Å away), and lies 1.2 Å off the site, and one Zn atom has moved 0.8 Å away from the defect's site. At a charge of +3, with one unpaired electron and 42% of the atoms' spin on one Si, it has 2 Se at 2.35 to 2.44 Å and 2 Zn at 2.55 to 2.62 Å, where Se had 4 Zn at 2.45 Å (of which 2 Zn are now 3.21 to 4.55 Å away), and lies 1.7 Å off the site.", "The defect's own relaxation in DD-RSH-CAM gained 0.03 eV at +4, 0.05 eV at +3, 0.06 eV at +2, 0.10 eV at +1, 0.05 eV at 0, 0.02 eV at −1 and 0.01 eV at −2. With self-interaction taken out, the study in r²SCAN traps a hole 1.94 eV from the valence-band top, at a charge of −1. Methods can differ by half an eV or more on such a carrier, even on one structure.", "Of that relaxation, 0.09 eV is the correction for the cell's size, mostly for the ions' polarisation beyond it. The motion and its forces are only those within the cell. By the forces that set off that motion, the phonons' mean energy is 21 meV, and so the Huang–Rhys factor is 20. That makes the band 0.23 eV wide at half its height in the cold, and 0.36 eV at 300 K. The two states' parabolas cross 0.90 eV up, which is the classical barrier to capture without light. Any error in DD-RSH-CAM's gap passes into these energies. Stiff modes rule the phonons' mean energy, so the Huang–Rhys factor is a lower bound. This hybrid's light, as it's calculated here, wasn't checked against measurement.", "The charge +3 is stable by only 0.01 eV, which is within this method's error, so it may not be stable at all."]}, "run_times": ["HSE06 single point, with a search for lower states, in our DFT code, 2 runs (54 atoms): 165 to 396 s each on 8 vCPUs (AMD EPYC, Intel Xeon).", "HSE06 relaxation, with a search for lower states, in our DFT code, 14 runs (54 atoms): 67 to 2,842 s each on 8 vCPUs (AMD EPYC, Intel Xeon).", "HSE06 band edges of the host in our DFT code (2 atoms): 4 s on 16 vCPUs (AMD EPYC).", "DD-RSH-CAM single point, with a search for lower states, in our DFT code, 2 runs (54 atoms): 207 to 333 s each on 8 vCPUs (AMD EPYC).", "DD-RSH-CAM relaxation, with a search for lower states, in our DFT code, 13 runs (54 atoms): 143 to 1,453 s each on 8 vCPUs (AMD EPYC, Intel Xeon).", "DD-RSH-CAM band edges of the host in our DFT code (2 atoms): 8 s on 16 vCPUs (AMD EPYC).", "HSE06 single point of a reference in our DFT code, 2 runs (2 to 3 atoms): 7 to 17 s each on 8 vCPUs (AMD EPYC).", "r²SCAN single point, with a search for lower states, in our DFT code, 7 runs (54 atoms): 35 to 487 s each on 8 vCPUs (AMD EPYC, Intel Xeon).", "r²SCAN single point of a reference in our DFT code, 2 runs (2 to 3 atoms): 3 s each on 8 vCPUs (AMD EPYC).", "G₀W₀ of the host in our DFT code (2 atoms): 6 s on 16 vCPUs (AMD EPYC).", "G₀W₀ of a doped supercell in our DFT code, 2 runs (54 atoms): 95 to 97 s each on 16 vCPUs (AMD EPYC)."]}